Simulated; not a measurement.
{"formula": "Ca4MgRh", "space_group": "C2/c", "property": "relaxed structure and formation energy", "method": {"name": "r²SCAN", "program": "dft", "known_error": "On alloys and other crystals with few anions or none in our tests, it missed measured formation enthalpies by 0.05 eV per atom and volumes by 1.5% on average. Its competing phases and elements may have used any of our builds. Put on one zero, their energies agreed within 0.13 meV per atom in nine of ten, but about one magnetic run in fifty ended in another state."}, "notes": ["A learned potential took the relaxation's first steps, and DFT finished it. No distortion of lower symmetry was looked for, except any that an order of spins or orbitals brings, so the crystal may be unstable against one.", "The hull is built from a list of measured and predicted phases of these elements, in the same method. Most of those were relaxed by a learned potential and then loosely by DFT, which in a few left the potential's cell as it was.", "In our tests the cohesive energies of 22 transition metals missed by 0.4 eV per atom on average, and a compound carries its elements' errors in proportion.", "The states at the Fermi level are averaged over about 0.1 eV.", "A label such as Ca1 counts that element's sites, in the structure's order.", "The formation energy is relative to fcc Ca, hcp Mg and fcc Rh.", "Our list of phases has no other structure of this formula, so none was compared."], "caution": "Some of these results are doubtful; see the notes after them.", "structure": {"cell": {"a": 9.296, "b": 13.614, "c": 6.317, "beta": 109.39}, "sites": [["Ca", "8f", 0.1049, 0.1632, 0.0543], ["Ca", "8f", 0.2255, 0.4211, 0.3679], ["Mg", "4e", 0, 0.6252, 0.25], ["Rh", "4e", 0, 0.0006, 0.25]], "relaxed_in": "r²SCAN", "before_relaxation": {"source": "a calculated one from the Alexandria database", "space_group": "C2/c", "cell": {"a": 9.264, "b": 13.691, "c": 6.316, "beta": 109.51}, "sites": [["Ca", "8f", 0.1057, 0.1648, 0.0547], ["Ca", "8f", 0.2251, 0.4224, 0.3668], ["Mg", "4e", 0, 0.624, 0.25], ["Rh", "4e", 0, 0.0005, 0.25]]}}, "values": {"formation_energy_eV_per_atom": -0.212, "energy_above_hull_meV_per_atom": 29, "cohesive_energy_eV_per_atom": 2.79, "band_gap_eV": 0.0, "states_at_fermi_level_per_eV_per_atom": 0.64, "unenhanced_sommerfeld_coefficient_mJ_per_K2_per_mol_of_atoms": 1.52, "density_g_per_cm3": 2.53, "volume_Å3_per_atom": 31.42, "magnetic_order": "none", "dimensions_of_bonding": 3, "is_polar": false, "nearest_neighbours_Å": {"Ca–Rh": 2.86, "Ca–Mg": 3.41}, "neighbours": {"Ca1": "2 Rh at 2.86 and 2.89 Å (67° apart), 2 Mg at 3.42 and 3.50 Å and 6 Ca at 3.52 to 3.70 Å", "Ca2": "2 Rh at 3.06 and 3.08 Å (62° apart), 3 Mg (1 at 3.41, 1 at 3.74 and 1 at 3.82 Å) and 8 Ca at 3.52 to 4.00 Å", "Mg": "10 Ca at 3.41 to 3.82 Å", "Rh": "8 Ca at 2.86 to 3.08 Å and 2 Rh at 3.16 Å"}, "lowest_mixture_of_other_formulas": [{"formula": "Ca5Rh", "space_group": "Pnma", "share_of_atoms": 0.7, "formation_energy_eV_per_atom": -0.215, "structure_is_from": "the Materials Project"}, {"formula": "CaMg2Rh", "space_group": "Pnma", "share_of_atoms": 0.2, "formation_energy_eV_per_atom": -0.385, "structure_is_by_analogy": true}, {"formula": "CaMg2", "space_group": "P6_3/mmc", "share_of_atoms": 0.1, "formation_energy_eV_per_atom": -0.131, "structure_is_from": "the Materials Project"}], "energy_above_that_mixture_meV_per_atom": 29}, "notes_on_the_results": {"notes": ["In a separate calculation of its elastic constants at 0 K, a strain lowered the structure's energy, so it came out mechanically unstable. These values are for it undistorted.", "The relaxed crystal is itself among the listed phases, one from Alexandria.", "No moments survive from a start with parallel spins. The first, coarse run had moments, which died in the relaxation."]}, "run_times": {"relaxation_and_ground_state": ["The learned potential PET-MAD, first guess at the structure, which DFT may not use (12 atoms): 12 s on 4 vCPUs (AMD EPYC).", "r²SCAN single point, 2 runs (12 atoms): 10 s (96 k-points, light settings) and 40 s (24 k-points, spin-polarised) on 4 vCPUs (AMD EPYC).", "r²SCAN single point, 2 runs (12 atoms): 11 s (96 k-points, spin-polarised, light settings) and 13 s (252 k-points) on 16 vCPUs (AMD EPYC).", "r²SCAN relaxation (12 atoms, 96 k-points, spin-polarised, 4 steps): 27 s on 16 vCPUs (AMD EPYC).", "r²SCAN single point with band energies (12 atoms, 135 k-points, bands at 188 k-points): 20 s on 16 vCPUs (AMD EPYC).", "Together these used 23 vCPU-minutes."]}}